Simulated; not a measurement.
{"material": "amorphous SiO₂/largely crystalline HfO₂ with an oxide layer of 75% Lu and 25% Ho", "family": "dipole layers between amorphous silica and largely crystalline hafnia", "design": {"dopant": "Ho", "codopant": "Lu", "share": 75}, "added_cations_1e14_per_cm2": {"Ho": 1.81, "Lu": 5.44}, "method": "Learned potentials made this structure. NEP89 quenched the two films, and PET-MAD relaxed them, and then, with every mass set to 25 u, melted the middle of the stack at 5000 K, held it at 3200 K for 4.5 ps, cooled it to 1400 K in 9 ps and then to 100 K, and relaxed it. r²SCAN in our DFT code at 500 eV (PAW, Γ point, dipole correction) then relaxed it for up to 12 steps, towards 0.12 eV/Å. Atoms tagged 0 stayed where the potentials put them, and those tagged 2 moved as one body. The undoped stacks' and crystalline oxides' values were calculated beforehand in our DFT code, with the same PAW files. A threshold shift is the vacuum step of a blank, which is the same stack with a layer of HfO₂, less this stack's. The learned potential is poor for open 4f shells, so it melted Y in place of Ho, and only the DFT relaxation tells the two apart. There Ho is trivalent, with its 4f electrons held in the core, so their levels are left out of the gap.", "check_against_measurements": "This method missed its check: for six elements, differences between mean shifts were 0.32 V off, where 0.25 was allowed and predicting no change gives 0.44. That supports a large change's direction, and not its size. The other quantities are unchecked. No measured shift was compared for Ho. No measured shift was compared for Lu.", "limits": "There is no silicon channel, gate metal or fixed charge, and the layer was put at the interface by hand. The potentials have no explicit long-range electrostatics. PET-MAD's energies favour large dipoles more than r²SCAN's do, so it probably exaggerates differences between layers. The slab's free faces can set its gap. The melt's height is fixed by an assumed volume for each oxide, which the added thickness mostly repeats.", "note": "This is one small glass. Its step scatters from glass to glass by 0.6 to 1.2 V, depending on the layer, so only the mean of many is a prediction. A state's shares are as our DFT code divides it among the atoms, and another division would give other shares.", "caution": "Some of these results are doubtful; see the notes after them.", "zero_of_the_shifts": "The blank only adds HfO₂ to HfO₂, which should shift nothing, yet its vacuum step lies 0.26 ± 0.05 V from that of the stack with no layer, for an unknown cause. So the zero of these shifts is unsure by about that much, and those from the blank were mostly more negative than the measured ones. This layer's mean shift is negative from the blank and positive from the stack with no layer, so the calculation doesn't show which way it moves a threshold.", "threshold_shift_of_all_cells_V": {"mean": -0.136, "standard_error": 0.077, "cells": 128, "mean_from_the_stack_with_no_layer": 0.129}, "r2SCAN": {"vacuum_step_hafnia_less_silica_eV": -2.096, "slab_gap_eV": 3.555, "highest_filled_state_shares": {"Si": 0.01, "O": 0.86, "Hf": 0.0, "Lu": 0.12, "Ho": 0.0}, "lowest_empty_state_shares": {"Si": 0.01, "O": 0.49, "Hf": 0.42, "Lu": 0.02, "Ho": 0.06}, "threshold_shift_V": 0.623, "largest_force_left_eV_per_angstrom": 0.107, "dopants": {"Ho": {"effective_coordination_number": 3.99, "oxygen_bond_angstrom": 2.203, "share_of_its_oxygens_on_Si": 0.12, "share_of_its_oxygens_on_Hf": 1.0}, "Lu": {"effective_coordination_number": 4.64, "oxygen_bond_angstrom": 2.176, "share_of_its_oxygens_on_Si": 0.54, "share_of_its_oxygens_on_Hf": 0.58}}, "Si_O_Si_bridges": 39, "oxygens_on_one_Si": 18, "O_O_bonds": 0}, "structure_from_the_learned_potentials": {"cell_angstrom": [10.5, 10.5, 29.0], "elements": "Si Si O O O O O Si O O Si O O O Si O O O Si O O Si Si O O O O Si O O O O Si O Si O Si O Si O O O O O Si O Si Si Si O O Si Si O O O O O O Si O O O O O Si O Si Si O Si O O O O Hf O Hf Hf Hf O O O O O O Hf Hf Hf O O O Hf Hf Hf O O O O O Hf O O O O Hf Hf O O Hf O Hf O O O Hf Hf O O O Hf Hf O O Hf O Hf Hf O Hf O Hf O O O O O O O O O O O O O Lu O O Lu O Lu O O Lu O O Ho Lu O O Lu O O Ho", "tags": "00011101010000001100100100011011000111101101111110000000010110110001011022212212211211211212211211212222111122221212121212111122212211111111222211111111111111111111", "positions_angstrom": [[7.484, 8.54, 6.119], [7.099, 0.85, 6.107], [1.597, 6.34, 5.776], [6.377, 6.127, 13.042], [5.238, 3.691, 11.705], [6.416, 8.359, 11.348], [4.735, 9.194, 8.785], [1.916, 9.559, 11.493], [6.748, 2.186, 5.241], [0.537, 10.287, 10.993], [2.865, 2.581, 6.244], [6.34, 3.605, 7.351], [8.898, 7.745, 6.165], [1.711, 3.65, 5.807], [1.023, 4.974, 6.418], [5.766, 0.5, 7.007], [8.859, 8.72, 13.749], [6.178, 0.28, 12.39], [5.43, 6.338, 5.882], [4.28, 2.982, 5.604], [3.9, 1.772, 10.152], [6.027, 9.98, 8.257], [9.657, 0.68, 7.937], [9.62, 2.619, 11.221], [5.428, 6.012, 7.497], [2.886, 7.628, 7.733], [1.308, 4.886, 8.02], [5.571, 7.206, 12.103], [1.378, 6.181, 10.448], [9.919, 5.189, 6.226], [6.587, 0.041, 9.686], [7.793, 2.948, 13.166], [6.574, 5.019, 8.134], [10.076, 2.051, 8.732], [5.82, 3.424, 5.81], [1.548, 2.983, 10.11], [6.836, 9.947, 11.179], [3.372, 9.574, 16.905], [0.23, 4.996, 14.459], [6.456, 7.503, 5.452], [2.918, 0.025, 12.252], [9.947, 4.621, 9.648], [7.07, 8.876, 7.667], [1.438, 8.335, 12.46], [5.003, 4.744, 10.503], [6.409, 4.833, 9.709], [9.368, 2.986, 12.759], [4.662, 8.639, 17.271], [9.658, 9.564, 10.514], [3.097, 2.569, 7.843], [2.08, 8.963, 5.647], [1.762, 10.338, 6.477], [2.645, 7.499, 6.128], [8.332, 1.097, 7.127], [2.472, 10.2, 7.921], [7.482, 9.965, 5.307], [10.321, 6.966, 8.177], [2.618, 8.809, 10.183], [4.007, 6.961, 5.439], [0.527, 5.786, 9.161], [1.749, 1.418, 17.381], [2.395, 1.121, 5.723], [9.399, 9.988, 8.979], [3.729, 4.344, 9.637], [0.201, 0.15, 6.807], [9.241, 6.435, 7.055], [7.943, 5.784, 7.747], [10.441, 3.087, 9.902], [3.154, 8.936, 8.655], [9.557, 8.015, 10.82], [3.025, 2.867, 9.416], [5.884, 4.93, 5.154], [5.516, 4.183, 21.829], [5.518, 7.684, 21.822], [8.044, 0.69, 22.023], [0.234, 7.535, 19.643], [8.041, 7.688, 22.02], [4.26, 0.683, 23.406], [2.987, 2.612, 18.477], [9.509, 4.186, 23.418], [2.79, 7.68, 22.013], [3.346, 5.83, 16.264], [4.333, 2.48, 16.935], [0.269, 0.696, 21.825], [1.622, 5.923, 20.143], [9.99, 0.133, 15.592], [4.261, 4.181, 23.412], [1.932, 10.064, 18.335], [9.506, 0.752, 19.944], [5.549, 2.435, 23.786], [6.826, 5.917, 20.216], [0.265, 4.184, 21.835], [9.51, 7.686, 23.407], [6.146, 4.007, 13.477], [5.982, 4.29, 19.5], [3.11, 2.429, 23.841], [1.171, 3.78, 15.045], [5.755, 9.666, 17.927], [0.301, 9.438, 23.769], [5.725, 4.81, 15.256], [1.678, 9.434, 22.302], [0.267, 7.682, 21.825], [2.794, 0.686, 22.016], [3.111, 9.431, 23.827], [9.525, 2.53, 16.647], [8.66, 0.785, 16.923], [2.849, 6.052, 18.185], [1.689, 4.223, 18.031], [8.36, 5.941, 23.84], [9.513, 0.687, 23.41], [5.52, 0.694, 21.827], [1.674, 2.434, 22.315], [9.921, 4.47, 13.101], [5.549, 9.434, 23.774], [1.798, 2.58, 20.167], [6.926, 5.936, 22.312], [0.479, 4.139, 19.745], [8.041, 4.187, 22.032], [1.066, 6.186, 13.771], [3.111, 5.936, 23.838], [5.737, 0.548, 19.586], [6.928, 9.438, 22.31], [7.022, 4.454, 17.895], [10.351, 0.096, 18.321], [0.754, 1.743, 15.429], [6.336, 2.407, 20.109], [4.258, 7.681, 23.402], [1.673, 5.931, 22.314], [8.362, 9.437, 23.838], [4.717, 6.453, 14.81], [0.3, 5.938, 23.786], [6.925, 2.437, 22.317], [9.008, 8.308, 19.23], [5.276, 8.083, 15.891], [3.673, 5.123, 13.597], [3.682, 0.69, 19.139], [4.068, 4.49, 18.958], [7.812, 0.73, 18.804], [6.666, 9.509, 20.327], [7.168, 0.644, 15.61], [8.362, 2.436, 23.846], [5.549, 5.935, 23.778], [0.301, 2.433, 23.789], [2.79, 4.182, 22.029], [9.598, 2.649, 19.687], [8.954, 4.522, 17.23], [4.688, 6.281, 11.032], [9.622, 5.469, 15.513], [9.978, 7.421, 12.757], [8.435, 10.259, 11.435], [2.551, 6.501, 12.17], [4.379, 7.703, 13.101], [4.961, 2.449, 14.063], [3.409, 3.701, 15.212], [2.652, 1.551, 14.891], [4.469, 7.418, 18.35], [4.73, 0.83, 15.655], [8.419, 0.158, 13.803], [1.322, 9.39, 20.15], [9.853, 5.608, 18.888], [4.394, 1.427, 12.089], [1.596, 7.792, 18.139], [10.051, 1.823, 13.673], [6.948, 7.782, 19.209]]}, "structure_after_r2SCAN": {"cell_angstrom": [10.5, 10.5, 29.0], "elements": "Si Si O O O O O Si O O Si O O O Si O O O Si O O Si Si O O O O Si O O O O Si O Si O Si O Si O O O O O Si O Si Si Si O O Si Si O O O O O O Si O O O O O Si O Si Si O Si O O O O Hf O Hf Hf Hf O O O O O O Hf Hf Hf O O O Hf Hf Hf O O O O O Hf O O O O Hf Hf O O Hf O Hf O O O Hf Hf O O O Hf Hf O O Hf O Hf Hf O Hf O Hf O O O O O O O O O O O O O Lu O O Lu O Lu O O Lu O O Ho Lu O O Lu O O Ho", "tags": "00011101010000001100100100011011000111101101111110000000010110110001011022212212211211211212211211212222111122221212121212111122212211111111222211111111111111111111", "positions_angstrom": [[7.484, 8.54, 6.119], [7.099, 0.85, 6.107], [1.597, 6.34, 5.776], [6.452, 6.205, 12.95], [5.246, 3.762, 11.733], [6.434, 8.446, 11.305], [4.735, 9.194, 8.785], [1.926, 9.612, 11.474], [6.748, 2.186, 5.241], [0.542, 10.329, 10.978], [2.865, 2.581, 6.244], [6.34, 3.605, 7.351], [8.898, 7.745, 6.165], [1.711, 3.65, 5.807], [1.023, 4.974, 6.418], [5.766, 0.5, 7.007], [8.872, 8.798, 13.801], [6.174, 0.375, 12.364], [5.43, 6.338, 5.882], [4.28, 2.982, 5.604], [3.932, 1.819, 10.183], [6.027, 9.98, 8.257], [9.657, 0.68, 7.937], [9.642, 2.634, 11.207], [5.428, 6.012, 7.497], [2.886, 7.628, 7.733], [1.308, 4.886, 8.02], [5.613, 7.27, 12.036], [1.382, 6.207, 10.437], [9.919, 5.189, 6.226], [6.596, 0.097, 9.657], [7.88, 3.061, 13.175], [6.574, 5.019, 8.134], [10.076, 2.051, 8.732], [5.82, 3.424, 5.81], [1.565, 2.99, 10.103], [6.835, 10.037, 11.156], [3.375, 9.755, 16.868], [0.319, 5.052, 14.426], [6.456, 7.503, 5.452], [2.906, 0.1, 12.228], [9.957, 4.627, 9.646], [7.07, 8.876, 7.667], [1.471, 8.392, 12.453], [5.014, 4.774, 10.493], [6.424, 4.831, 9.71], [9.445, 3.037, 12.736], [4.66, 8.81, 17.207], [9.66, 9.604, 10.515], [3.097, 2.569, 7.843], [2.08, 8.963, 5.647], [1.762, 10.338, 6.477], [2.645, 7.499, 6.128], [8.332, 1.097, 7.127], [2.472, 10.2, 7.921], [7.482, 9.965, 5.307], [10.321, 6.966, 8.177], [2.625, 8.82, 10.192], [4.007, 6.961, 5.439], [0.529, 5.793, 9.155], [1.769, 1.606, 17.338], [2.395, 1.121, 5.723], [9.391, 9.988, 8.978], [3.736, 4.367, 9.64], [0.201, 0.15, 6.807], [9.241, 6.435, 7.055], [7.943, 5.784, 7.747], [10.459, 3.095, 9.882], [3.154, 8.936, 8.655], [9.57, 8.065, 10.866], [3.044, 2.883, 9.412], [5.884, 4.93, 5.154], [5.462, 4.382, 21.765], [5.464, 7.883, 21.758], [7.99, 0.889, 21.959], [0.227, 7.725, 19.55], [7.987, 7.887, 21.956], [4.206, 0.882, 23.342], [2.984, 2.787, 18.449], [9.455, 4.385, 23.354], [2.736, 7.879, 21.949], [3.41, 5.943, 16.23], [4.402, 2.613, 16.97], [0.215, 0.895, 21.761], [1.596, 6.125, 20.096], [10.087, 0.215, 15.609], [4.207, 4.38, 23.348], [1.955, 10.242, 18.305], [9.454, 1.058, 19.907], [5.496, 2.634, 23.722], [6.784, 6.131, 20.157], [0.211, 4.382, 21.771], [9.456, 7.886, 23.343], [6.23, 4.116, 13.46], [5.987, 4.484, 19.437], [3.056, 2.628, 23.777], [1.25, 3.854, 15.048], [5.744, 9.872, 17.84], [0.247, 9.637, 23.705], [5.836, 4.974, 15.22], [1.624, 9.633, 22.238], [0.214, 7.881, 21.76], [2.74, 0.885, 21.952], [3.057, 9.63, 23.763], [9.54, 2.645, 16.552], [8.726, 0.896, 16.874], [2.869, 6.225, 18.108], [1.709, 4.404, 17.98], [8.306, 6.14, 23.776], [9.459, 0.886, 23.346], [5.466, 0.892, 21.763], [1.62, 2.632, 22.251], [10.065, 4.494, 13.062], [5.495, 9.633, 23.71], [1.75, 2.756, 20.111], [6.872, 6.135, 22.248], [0.49, 4.361, 19.679], [7.987, 4.386, 21.968], [1.152, 6.256, 13.777], [3.057, 6.135, 23.774], [5.737, 0.744, 19.512], [6.874, 9.637, 22.246], [7.034, 4.645, 17.847], [10.368, 0.326, 18.369], [0.847, 1.816, 15.372], [6.338, 2.602, 20.06], [4.204, 7.88, 23.338], [1.619, 6.13, 22.25], [8.308, 9.636, 23.774], [4.775, 6.57, 14.766], [0.246, 6.137, 23.722], [6.872, 2.636, 22.253], [8.985, 8.454, 19.122], [5.268, 8.231, 15.839], [3.746, 5.206, 13.588], [3.671, 0.869, 19.124], [4.07, 4.671, 18.923], [7.802, 0.925, 18.738], [6.637, 9.693, 20.255], [7.216, 0.745, 15.575], [8.308, 2.635, 23.782], [5.495, 6.134, 23.714], [0.248, 2.632, 23.725], [2.736, 4.381, 21.965], [9.533, 2.944, 19.562], [8.972, 4.634, 17.173], [4.72, 6.332, 10.984], [9.677, 5.541, 15.438], [10.01, 7.488, 12.808], [8.441, 10.321, 11.434], [2.589, 6.577, 12.118], [4.431, 7.767, 13.046], [5.077, 2.562, 14.122], [3.489, 3.805, 15.194], [2.768, 1.657, 14.866], [4.482, 7.602, 18.302], [4.851, 0.98, 15.689], [8.46, 0.234, 13.776], [1.369, 9.529, 20.097], [9.871, 5.799, 18.784], [4.369, 1.528, 12.15], [1.607, 7.958, 18.065], [10.127, 1.869, 13.644], [6.931, 7.974, 19.134]]}, "notes_on_the_results": {"known_limit": "Where our DFT code holds a lanthanide's 4f shell in the core, it uses pslibrary's PAW files with an added f projector. That projector was set by agreement with VASP, so a repeat in VASP isn't wholly independent. "}, "run_times": ["melt and quench of 2 cells with the learned potential PET-MAD, 64 runs (164 atoms): 2,231 to 6,120 s each on 4 vCPUs (AMD EPYC, Intel Xeon).", "r²SCAN relaxation in our DFT code, 128 runs (164 atoms): 119 to 1,340 s each on 16 vCPUs (AMD EPYC, Intel Xeon).", "HSE06 single point in our DFT code, 4 runs (164 atoms): 562 to 1,025 s each on 16 vCPUs (AMD EPYC, Intel Xeon)."]}